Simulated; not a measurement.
{"formula": "RbBiGeS4", "space_group": "P2_1/c", "property": "an insulator's quasiparticle gap, as photoemission measures it", "method": {"name": "G₀W₀, starting from the crystal as relaxed in r²SCAN+rVV10", "program": "dft", "settings": {"start": "PBE"}, "as_run": ["G₀W₀ from PBE, by the DFT code, on the structure that r²SCAN+rVV10 relaxed in the DFT code, with the screening's full dependence on frequency and without spin–orbit coupling or phonons."], "by_quantity": ["band gap, least direct gap: G₀W₀ from PBE"], "in_general": "One step of many-body perturbation theory corrects a starting functional's band edges for screened exchange and correlation. Excitons, phonons and spin–orbit coupling, which usually lower absorption edges, are left out. Started from r²SCAN it averaged 0.1 eV above 24 simple solids' measured gaps, and started from HSE06 0.3, scattering by 0.2. From r²SCAN, shallow filled d levels left gaps too narrow, by 1.4 eV in CuCl and 0.5 in ZnO, probably partly because our basis is incomplete. The DFT code calculates the quasiparticle levels. Our own scripts extrapolate them in plane waves and k-points, interpolate the corrections onto the crystal's denser bands, and for heavy atoms may estimate spin–orbit coupling from its effect in r²SCAN.", "caveats": ["One step of GW depends on its start. From PBE it usually leaves gaps too narrow, most with shallow filled d levels, or where it more than doubles PBE's gap."]}, "notes": ["G₀W₀ from PBE, by the DFT code, on the structure that r²SCAN+rVV10 relaxed in the DFT code, with the screening's full dependence on frequency and without spin–orbit coupling or phonons."], "caution": "Some of these results are doubtful; see the notes after them.", "values": {"band_gap_by_G₀W₀_from_PBE_in_eV": 2.78, "least_direct_gap_by_G₀W₀_from_PBE_in_eV": 2.89, "excess_of_the_least_direct_gap_over_the_band_gap_by_G₀W₀_from_PBE_in_eV": 0.11}, "structure": {"cell": {"a": 6.57, "b": 6.784, "c": 17.804, "beta": 108.32}, "sites": [["Rb", "4e", 0.225, 0.2505, 0.466], ["Bi", "4e", 0.2626, 0.2052, 0.2205], ["Ge", "4e", 0.2936, 0.7306, 0.8413], ["S", "4e", 0.0859, 0.7527, 0.4167], ["S", "4e", 0.0858, 0.6734, 0.7174], ["S", "4e", 0.4735, 0.5124, 0.1355], ["S", "4e", 0.5025, 0.0037, 0.1445]], "relaxed_in": "r²SCAN+rVV10", "starting_structure": "a measured one from the Crystallography Open Database"}, "notes_on_the_results": {"notes": ["Band gap by G₀W₀: 2.78 eV, indirect, from a point near k = (0.21, 0.17, −0.46) to the zone-boundary point k = (0.5, 0, 0). The least direct gap is 2.89 eV, at the zone-boundary point k = (0.5, 0, 0). Here k is in the reciprocal axes of the conventional cell.", "In PBE, G₀W₀'s two edge states lie 1.84 eV apart. With bare exact exchange in place of PBE's exchange and correlation they would lie 8.0 eV apart, so screening takes back 5.2 eV. The quasiparticles' weights Z are 0.74 at the top and 0.78 at the bottom.", "Convergence: 9 k-points, with the screening and the empty bands cut off at 100 eV, give an unconverged 2.70 eV. Extrapolating the mesh, from 4 and 9 points, changes that by −0.02 eV. Extrapolating the basis, by runs with harder PAW files and cutoffs of up to 260 eV on a coarser mesh, and by a remainder that is fitted to higher cutoffs in small cells, changes it by +0.10 eV. An edge lies between the mesh's points, where the correction is interpolated. The numerical error is about ±0.06 eV, mostly from the basis.", "Spin–orbit coupling narrows r²SCAN's gap by 0.38 eV."], "on_the_method": {"caveats": ["An edge lies between the mesh's points, where the correction is interpolated. The numerical error is about ±0.06 eV, mostly from the basis."], "uncertainty_of_the_calculation": {"band gap": "0.06 eV"}}}, "run_times": {"this_calculation": ["G₀W₀@PBE quasiparticle energies with their ground state, 2 runs (28 atoms): 5.7 min (2 k-points, 1,981 bands, 105 eV screening cutoff) and 11 min (4 k-points, 1,835 bands, 100 eV screening cutoff) on 16 vCPUs (AMD EPYC).", "G₀W₀@PBE quasiparticle energies with their ground state, 3 runs (28 atoms): from 7.8 min (2 k-points, 3,766 bands, 165 eV screening cutoff) to 2.1 h (2 k-points, 7,312 bands, 260 eV screening cutoff) on 60 vCPUs (AMD EPYC), summing to 2.4 h.", "G₀W₀@PBE quasiparticle energies with their ground state (28 atoms, 2 k-points, 1,835 bands, 100 eV screening cutoff): 22 min on 4 vCPUs (AMD EPYC).", "r²SCAN+rVV10 single point with band energies (28 atoms, 12 k-points, bands at 4 k-points): 6 s on 16 vCPUs (AMD EPYC).", "r²SCAN single point (28 atoms, 12 k-points): 12 s on 4 vCPUs (AMD EPYC).", "r²SCAN single point (28 atoms, 60 k-points): 11 s on 16 vCPUs (AMD EPYC).", "r²SCAN single point with band energies, 3 runs (28 atoms, 12 k-points): from 12 s (bands at 15 k-points) to 27 s (bands at 58 k-points) on 16 vCPUs (Intel Xeon), summing to 54 s.", "r²SCAN single point with band energies (28 atoms, 12 k-points, bands at 2 k-points): 13 s on 4 vCPUs (AMD EPYC).", "r²SCAN+SOC single point with band energies (28 atoms, 12 k-points, with a search for the band edges over many further k-points): 37 s on 16 vCPUs (AMD EPYC).", "Together these used 150 vCPU-hours."]}}